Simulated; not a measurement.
{"series": "The resistance of the (41-51) twin boundary in WC type conductors", "what_changes": "the conductor, and with it any crystal structure and the boundary's lowest form, such as which element lies on its plane", "about": "These values are gathered from the members' own records, and the series may have further members that aren't given here. A pair of members is compared in the methods that have both. The methods disagree on it if two put it in opposite orders, each by more than any stated margin, and it's otherwise too close to tell if one is within that margin. Signs are counted likewise. A percentage is null where the mean size is within the margin. Agreement between methods doesn't show that they're right.", "quantities": [{"quantity": "the specific resistance at 300 K, in fΩ m²", "methods_and_checks": [{"for": ["MoP (WC type)", "TaN (WC type)"], "about": "Landauer transmission from plane-wave DFT, in r²SCAN, PBEsol and LAK (the meta-GGA of Lebeda, Aschebrock and Kümmel), across one flat, ordered boundary that r²SCAN relaxed from potentials' proposals. The resistance leaves out the perfect crystals' ballistic one. We found no usable measurement of the resistance of a boundary or fault in such a compound. On elemental metals' clean boundaries this method missed its lab check, as in earlier studies, since real polycrystals resisted up to several times as much."}, {"for": ["WC (WC type)"], "about": "Landauer transmission from plane-wave DFT, in r²SCAN, PBEsol, LAK (the meta-GGA of Lebeda, Aschebrock and Kümmel) and PBEsol+SOC (with spin–orbit coupling), across one flat, ordered boundary that r²SCAN relaxed from potentials' proposals. The resistance leaves out the perfect crystals' ballistic one. We found no usable measurement of the resistance of a boundary or fault in such a compound. On elemental metals' clean boundaries this method missed its lab check, as in earlier studies, since real polycrystals resisted up to several times as much."}], "members": [{"member": "MoP (WC type)", "r²SCAN": 3.6, "PBEsol": 3.26, "LAK": 3.92}, {"member": "TaN (WC type)", "note": "Few or none of the search's random starts led straight to this form, so a lower one may well exist. In r²SCAN, PBEsol and LAK: a crystal has few channels. ", "r²SCAN": 136.0, "PBEsol": 79.5, "LAK": 175.0}, {"member": "WC (WC type)", "r²SCAN": 15.0, "PBEsol": 12.7, "LAK": 17.4, "PBEsol+SOC": 13.4}], "agreement": {"margin": 0.02, "all methods": {"on_each_member's_sign": {"agree": 3, "disagree": 0}, "on_each_pair's_order": {"agree": 3, "disagree": 0}}, "PBEsol against r²SCAN": {"on_each_member's_sign": {"agree": 3, "disagree": 0}, "on_each_pair's_order": {"agree": 3, "disagree": 0}, "mean_difference": -19.7, "mean_absolute_difference_as_percent_of_the_mean_size": 38.3, "mean_absolute_difference_in_changes_between_members_as_percent_of_their_mean_size": 42.4}, "LAK against r²SCAN": {"on_each_member's_sign": {"agree": 3, "disagree": 0}, "on_each_pair's_order": {"agree": 3, "disagree": 0}, "mean_difference": 13.9, "mean_absolute_difference_as_percent_of_the_mean_size": 27.0, "mean_absolute_difference_in_changes_between_members_as_percent_of_their_mean_size": 29.2}}}]}